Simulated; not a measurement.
{"formula": "Ca3Ir4Si4", "space_group": "I-43m", "property": "surface energy and work function", "of": {"face": "(1 1 0)", "terminations": ["Ir, with Si at 0.46 Å beneath it as cut", "CaIr2Si2, with Ir at 1.46 Å beneath it as cut"]}, "method": {"name": "r²SCAN on a slab", "program": "dft", "known_error": "In our r²SCAN tests, work functions were 0.2 eV too low on average and up to 0.7 (37 faces of 16 crystals), and five elements' mean surface energies within 21% of measurement; compounds' are untested."}, "notes": ["The surface stress is rough: in our test on one face of a metal, it went from 0.8 to 1.9 N/m with the mesh and the thickness.", "The slab's two sides differ, so its energy and stress are their means, and any pair of numbers is in the order of the terminations.", "The slab is bare and stoichiometric. A learned potential (PET-OMat) chose its cut and starting positions, from which r²SCAN relaxed it, with its middle held. A reconstruction may have been missed, and no other thickness was tried.", "The values leave out spin–orbit coupling."], "structure": {"cell": {"a": 7.421}, "sites": [["Ca", "6b", 0, 0.5, 0.5], ["Ir", "8c", 0.139, 0.139, 0.139], ["Si", "8c", 0.3167, 0.3167, 0.3167]], "relaxed_in": "r²SCAN", "starting_structure": "a measured one from the Crystallography Open Database", "slab": {"atoms": 22, "thickness_A": 10.5, "surface_cell": {"a": 6.43, "b": 6.43, "gamma": 109.5}}}, "values": {"mean_surface_energy_J_per_m2": 1.53, "work_function_eV": [3.88, 3.86], "mean_tensile_surface_stress_averaged_over_directions_N_per_m": 0.8, "outer_atoms_move_out_from_slab_middle_A": [{"Ir": -0.19}, {"Ca": 0.21, "Si": -0.07, "Ir": -0.17}]}, "ground_state": {"method": "r²SCAN", "program": "dft", "energy_above_hull_meV_per_atom": 0, "magnetic_order": "none"}, "notes_on_the_results": {"notes": ["The cut breaks 10.3 Ir–Si (2.44 Å), 7.7 Ca–Ir (3.05 Å), 7.7 Ca–Si (3.04 Å), 7.7 Ir–Ir (2.92 Å) and 5.1 Ca–Ca (3.71 Å) bonds per nm², besides 7.7 Ca–Si (3.59 Å) contacts, for the two new faces together.", "Another cut of this face gives 1.63 J/m²."]}, "run_times": {"this_property": ["The learned potential PET-OMat, first guess at the structure, which DFT may not use (11 atoms): 12 s on 4 vCPUs (AMD EPYC).", "The learned potential PET-OMat, screening and relaxations of candidate slabs, 3 runs (at most 112 atoms): from 48 s (1 face) to 5.7 min (7 faces) on 16 vCPUs (AMD EPYC), summing to 8.2 min.", "r²SCAN relaxation in a fixed cell, 6 runs (cell with vacuum): from 30 s (33 atoms, 25 k-points, 5 steps) to 3.6 min (66 atoms, 15 k-points, 5 steps) on 16 vCPUs (AMD EPYC), summing to 10 min.", "r²SCAN single point, 9 runs: from 29 s (22 atoms, 81 k-points, cell with vacuum) to 4.2 min (66 atoms, 32 k-points, cell with vacuum) on 16 vCPUs (AMD EPYC), summing to 16 min.", "r²SCAN single point, 2 runs (11 atoms): 4.4 min (1,152 k-points) and 4.5 min (1,053 k-points) on 4 vCPUs (AMD EPYC).", "Together these used 9.9 vCPU-hours.", "These runs were for 6 cuts of its faces together."]}}